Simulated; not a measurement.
{"formula": "Nb2Pt9Ga", "space_group": "P4/mmm", "property": "relaxed structure and formation energy", "method": {"name": "r²SCAN", "program": "our DFT code", "known_error": "On alloys and other crystals with few anions or none in our tests, it missed measured formation enthalpies by 0.05 eV per atom and volumes by 1.5% on average. Its competing phases and elements may have used any of our builds. Put on one zero, their energies agreed within 0.13 meV per atom in nine of ten, but about one magnetic run in fifty ended in another state."}, "notes": ["A learned potential took the relaxation's first steps, and DFT finished it. No distortion of lower symmetry was looked for, except any that an order of spins or orbitals brings, so the crystal may be unstable against one.", "The values with spin–orbit coupling rest on a further run, with no atom moved. All the others leave it out. In our tests on six compounds, our DFT code and VASP differed by 0.01 eV per atom on average in the coupling's effect on the formation energy.", "The hull is built from a list of measured and predicted phases of these elements, in the same method. Most of those were relaxed by a learned potential and then loosely by DFT, which in a few left the potential's cell as it was.", "In our tests the cohesive energies of 22 transition metals missed by 0.4 eV per atom on average, and a compound carries its elements' errors in proportion.", "The states at the Fermi level are averaged over about 0.1 eV.", "A label such as Pt1 counts that element's sites, in the structure's order.", "The formation energy is relative to bcc Nb, fcc Pt and α-Ga.", "Our list of phases has no other structure of this formula, so none was compared."], "structure": {"cell": {"a": 3.951, "c": 11.894}, "sites": [["Nb", "2g", 0, 0, 0.3279], ["Pt", "1c", 0.5, 0.5, 0], ["Pt", "2e", 0, 0.5, 0.5], ["Pt", "2h", 0.5, 0.5, 0.334], ["Pt", "4i", 0, 0.5, 0.1685], ["Ga", "1a", 0, 0, 0]], "relaxed_in": "r²SCAN", "before_relaxation": {"source": "a calculated one from the Alexandria database", "space_group": "P4/mmm", "cell": {"a": 3.988, "c": 11.967}, "sites": [["Nb", "2g", 0, 0, 0.3285], ["Pt", "1c", 0.5, 0.5, 0], ["Pt", "2e", 0, 0.5, 0.5], ["Pt", "2h", 0.5, 0.5, 0.3337], ["Pt", "4i", 0, 0.5, 0.1687], ["Ga", "1a", 0, 0, 0]]}}, "values": {"formation_energy_eV_per_atom": -0.598, "energy_above_hull_meV_per_atom": 51, "cohesive_energy_eV_per_atom": 6.17, "band_gap_eV": 0.0, "states_at_fermi_level_per_eV_per_atom": 0.64, "unenhanced_sommerfeld_coefficient_mJ_per_K2_per_mol_of_atoms": 1.5, "density_g_per_cm3": 17.99, "volume_Å3_per_atom": 15.47, "magnetic_order": "none", "formation_energy_with_spin_orbit_eV_per_atom": -0.574, "band_gap_with_spin_orbit_eV": 0.0, "states_at_fermi_level_with_spin_orbit_per_eV_per_atom": 0.64, "dimensions_of_bonding": 3, "is_polar": false, "nearest_neighbours_Å": {"Nb–Pt": 2.74, "Pt–Ga": 2.79, "Pt–Pt": 2.79}, "neighbours": {"Nb": "12 Pt (4 at 2.74, 4 at 2.79 and 4 at 2.84 Å) [cuboctahedron]", "Pt1": "4 Ga at 2.79 Å and 8 Pt at 2.81 Å [cuboctahedron]", "Pt2": "8 Pt at 2.79 Å and 4 Nb at 2.84 Å [cuboctahedron]", "Pt3": "8 Pt at 2.79 Å and 4 Nb at 2.79 Å [cuboctahedron]", "Pt4": "2 Nb at 2.74 Å, 8 Pt (6 at 2.79 and 2 at 2.81 Å) and 2 Ga at 2.81 Å [cuboctahedron]", "Ga": "12 Pt (4 at 2.79 and 8 at 2.81 Å) [cuboctahedron]"}, "shortest_distances_of_other_pairs_Å": {"Nb–Ga": 3.9, "Nb–Nb": 3.95, "Ga–Ga": 3.95}, "lowest_mixture_of_other_formulas": [{"formula": "NbPt3", "space_group": "Pmmn", "share_of_atoms": 0.5, "formation_energy_eV_per_atom": -0.724, "structure_is_from": "the Materials Project"}, {"formula": "NbPt9Ga2", "space_group": "P4/mmm", "share_of_atoms": 0.5, "formation_energy_eV_per_atom": -0.573, "structure_is_from": "Alexandria"}], "energy_above_that_mixture_meV_per_atom": 51}, "notes_on_the_results": {"notes": ["No lower state came from starting with parallel or opposed spins."]}, "run_times": {"relaxation_and_ground_state": ["The learned potential PET-MAD, first guess at the structure, which DFT may not use (12 atoms): 14 s on 4 vCPUs (AMD EPYC).", "Our DFT code, r²SCAN single point, 10 runs (12 atoms): from 9 s (200 k-points, light settings) to 91 s (243 k-points, spin-polarised, light settings) on 4 vCPUs, summing to 5.3 min.", "Our DFT code, r²SCAN single point, 4 runs (24 atoms, spin-polarised, light settings): from 20 s (98 k-points) to 30 s (128 k-points) on 16 vCPUs, summing to 93 s.", "Our DFT code, r²SCAN relaxation (12 atoms, 196 k-points, 4 steps): 9 s on 16 vCPUs (AMD EPYC).", "Our DFT code, r²SCAN single point with band energies (12 atoms, 256 k-points, bands at 126 k-points): 10 s on 16 vCPUs (AMD EPYC).", "Our DFT code, r²SCAN single point with density of states (12 atoms, 128 k-points, 1,024-point k-mesh for the density of states): 10 s on 16 vCPUs (AMD EPYC).", "Our DFT code, r²SCAN+SOC single point with density of states (12 atoms, 128 k-points, 1,024-point k-mesh for the density of states): 32 s on 16 vCPUs (AMD EPYC).", "Together these used 63 vCPU-minutes."]}}